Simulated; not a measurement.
{"formula": "La6Si2N", "space_group": "P2_1/c", "property": "magnetic moments under pressure", "method": {"name": "r²SCAN, from cells of slightly less and more volume with the shape and atoms relaxed, at 0 K", "program": "dft", "known_error": "In our tests of r²SCAN on three strongly magnetic metals, the net moment's fall with pressure was within 12% of the measured one in two of them, but three times too small in YFe₂, and in 29 crystals whose d ln m/d ln V was 1 or more, another meta-GGA found no magnetic order in half, and typically differed by a factor of two in the rest."}, "notes": ["The remaining notes are on the crystal's structure and ground state.", "r²SCAN can give a metal moments that are too large, or that the real one lacks, and can choose the wrong order."], "caution": "The crystal's structure or ground state is in some doubt; see the notes after the results.", "values": {"log_moment_slope_with_log_volume": 2.28, "hydrostatic_bulk_modulus_GPa": 42.0}, "structure": {"cell": {"a": 6.665, "b": 8.047, "c": 11.674, "beta": 122.23}, "sites": [["La", "4e", 0.1274, 0.031, 0.2481], ["La", "4e", 0.1871, 0.7001, 0.0554], ["La", "4e", 0.3802, 0.1558, 0.0511], ["Si", "4e", 0.3185, 0.1193, 0.7462], ["N", "2a", 0, 0, 0]], "relaxed_in": "r²SCAN", "starting_structure": "a calculated one from the Alexandria database"}, "ground_state": {"method": "r²SCAN", "program": "dft", "energy_above_hull_meV_per_atom": 11, "magnetic_order": "ferromagnetic", "kind_of_order_is_decided_in_this_method": false}, "notes_on_the_results": {"notes": ["With 2% less and more volume (steps of 0.02 in ln V), and the shape and atoms relaxed, in the same magnetic order, the pressure changes by +0.86 and −0.82 GPa, which is a bulk modulus of 42.0 GPa. Each 1% of volume changes a by 0.42%, b by 0.18% and c by 0.47%, and the angles too.", "The integral of the spin density's size, which is 0.35 μB per atom, changes by −5.22% when squeezed and by +3.89% when stretched, so d ln m/d ln V is 2.28. The net moment changes by −0.020 and +0.004 μB per formula unit.", "The remaining notes are on the crystal's structure and ground state.", "The magnetic order is undecided, since a rougher run with opposed spins, which are slight within the atomic spheres, ended near or below parallel spins and wasn't followed up."]}, "run_times": {"this_property": ["r²SCAN relaxation in a fixed cell, 9 runs (18 atoms, 180 k-points, spin-polarised): from 74 s (1 step) to 5.4 min (4 steps) on 16 vCPUs, summing to 33 min."]}}